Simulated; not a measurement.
{"formula": "Cu2OF2", "space_group": "Fddd", "property": "altermagnetism and spin splitting", "method": {"name": "r²SCAN+U (U = 3 eV on Cu)", "program": "dft", "known_error": "Its classing of a given order agreed with a second analysis for all 137 antiferromagnets in our tests, so it is as sure as the calculated order and structure."}, "notes": ["In the calculated order, spins are opposed in half of the Cu–Cu pairs at 2.82 Å and in half at 2.94 Å. The real crystal's pattern can be another.", "The remaining notes are on the crystal's structure and ground state.", "In our tests on five chlorides and bromides, the gap in r²SCAN with a U was up to 1.5 eV too narrow. We have tested no fluoride, whose gap may be several eV too narrow.", "r²SCAN+U can choose the wrong magnetic order, or give one to a crystal that really has none.", "With a U, an order of the d orbitals can distort a crystal far more than it really does."], "caution": "The crystal's structure or ground state is in some doubt; see the notes after the results.", "structure": {"origin_choice": 2, "cell": {"a": 5.976, "b": 9.576, "c": 10.151}, "sites": [["Cu", "16c", 0, 0, 0], ["O", "8a", 0.125, 0.125, 0.125], ["F", "16g", 0.125, 0.125, 0.3807]], "relaxed_in": "r²SCAN+U (U = 3 eV on Cu)", "starting_structure": "a calculated one from the Materials Project"}, "values": {"is_altermagnet": false, "largest_spin_moment_within_a_sphere_μB": 0.72, "best_other_order_less_best_altermagnet_meV_per_magnetic_atom": -1.9}, "ground_state": {"method": "r²SCAN+U", "program": "dft", "energy_above_hull_meV_per_atom": 70, "magnetic_order": "antiferromagnetic"}, "notes_on_the_results": {"notes": ["It isn't an altermagnet, since a translation takes one spin's atoms to the other's, which makes the two spins' bands the same at every k-point. Of the orders that were searched, the best altermagnet lies 1.9 meV per Cu higher. That compares the best order of each sort on the structure and k-points of the search's rougher runs, and so leaves out what each gains by relaxing.", "The remaining notes are on the crystal's structure and ground state.", "The crystal's relaxation began in space group I4_1/amd with 10 atoms in the primitive cell, and didn't keep that symmetry.", "The crystal lies 70 meV per atom above another structure of this formula, one from our own calculations in space group C2/c.", "Against the structure on which the magnetic orders were first compared, the lowest one's relaxation strains the crystal by up to 28.9%."]}}